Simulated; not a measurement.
{"formula": "K3Pu2ZrS6", "space_group": "C2/m", "property": "plasma frequency and Fermi velocity", "method": {"name": "r²SCAN+rVV10", "program": "The DFT code and BoltzTraP2 26.3.1", "known_error": "In our tests on 28 metals, its plasma frequencies missed the measured ones by 13% in the median and were mostly too high, most of all in the magnets Fe and FeSn, at 1.7 and 2.6 times the measured."}, "notes": ["BoltzTraP2 interpolated the bands from 1530 irreducible k-points. The sums over the Fermi surface are at 300 K, without spin–orbit coupling. The plasma frequency is Drude's, unscreened. All electrons are taken to have one mean free path λ, which isn't calculated. Correlations that make electrons heavier are left out.", "In reality an actinide's 5f bands are much changed by spin–orbit coupling and by correlation, which are left out, so these figures are only a rough guide wherever those bands reach the Fermi level.", "These are the figures of the magnetic order that is given, and can change much with that order.", "The remaining notes are on the crystal's structure and ground state.", "A partly filled 5f shell has several states in r²SCAN, and a calculation can end in one that is up to 0.1 eV per atom above the lowest, with another gap and another ranking of the magnetic orders. In our tests, r²SCAN's volumes for metals with moments on plutonium ran from 6% too small to 10% too large.", "The ground state's moments on plutonium are the spins alone, without the orbital moments that spin–orbit coupling brings. The real moments on plutonium, and their order, may be quite different, and in many such metals they vanish.", "DFT can miss strong correlation in the 5f bands of plutonium, so the real states at the Fermi level may be quite different.", "r²SCAN+rVV10 can give a metal moments that are too large, or that the real one lacks, and can choose the wrong order."], "caution": "The crystal's structure or ground state is in some doubt; see the notes after the results.", "structure": {"cell": {"a": 6.916, "b": 12.13, "c": 7.621, "beta": 107.97}, "sites": [["K", "2a", 0, 0, 0], ["K", "4g", 0, 0.3297, 0], ["Pu", "4h", 0, 0.1659, 0.5], ["Zr", "2d", 0, 0.5, 0.5], ["S", "4i", 0.2529, 0, 0.7052], ["S", "8j", 0.2241, 0.3439, 0.7036]], "relaxed_in": "r²SCAN+rVV10", "starting_structure": "a calculated one from the Alexandria database"}, "values": {"plasma_frequency_eV": 0.68, "rms_fermi_velocity_1e5_m_per_s": 1.2, "resistivity_times_mean_free_path_1e-16_ohm_m2": 152, "lowest_plasma_frequency_eV": 0.4, "highest_plasma_frequency_eV": 0.8, "resistivity_times_mean_free_path_along_best_axis_1e-16_ohm_m2": 107, "resistivity_times_mean_free_path_along_worst_axis_1e-16_ohm_m2": 391, "spin_polarisation_of_current_percent": 100}, "ground_state": {"method": "r²SCAN+rVV10", "program": "dft", "energy_above_hull_meV_per_atom": 9, "magnetic_order": "ferromagnetic", "kind_of_order_is_decided_in_this_method": false}, "notes_on_the_results": {"notes": ["The plasma frequency is 0.80 eV along b, 0.76 along a and 0.40 normal to the ab plane, with a root mean square of 0.68.", "The resistivity times λ is 107 × 10⁻¹⁶ Ω m² at 2° from a, 128 along b and 391 at 2° from the normal to the ab plane, with a harmonic mean of 152.", "The mean plasma frequency is 0.68 eV for the majority spin and 0.01 eV for the minority spin, which add in squares. In these sums the two spins have 0.31 and 0.00 states per eV and atom. With one relaxation time, the current's spin polarisation is 100%, in favour of the majority spin.", "The remaining notes are on the crystal's structure and ground state.", "The magnetic order is undecided, since the lowest states are too close to rank with confidence."]}, "run_times": {"this_property": ["r²SCAN+rVV10 single point with band energies, 9 runs (12 atoms, 320 k-points, spin-polarised): from 71 s (bands at 227 k-points) to 6.5 min (bands at 510 k-points) on 16 vCPUs, summing to 33 min.", "BoltzTraP2, band interpolation and Boltzmann transport, 4 runs (12 atoms, 9 bands): from 3 s (77 irreducible k-points) to 11 s (1,530 irreducible k-points) on 4 vCPUs (Intel Xeon), summing to 20 s.", "Together these used 8.8 vCPU-hours."]}}